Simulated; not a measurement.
{"formula": "Cs3Al2Sb3", "space_group": "P2_1/m", "property": "point defect", "of": {"defect": "O on Sb's site", "site": ["Sb", "2e", 0.6812, 0.25, 0.2682]}, "method": {"name": "HSE06 supercell at one k-point, with the atoms held where r²SCAN+rVV10 left them after a search in PBEsol, and corrected for its size", "program": "VASP 6.6.1, with our DFT code for the band gap and the permittivities, and pydefect 0.10.1 for the correction"}, "notes": ["Only the nearest neighbours are listed, so longer bonds may be left out.", "A shallow level's depth isn't the hybrid's own, since the model takes its mass and permittivity from the study in r²SCAN.", "The remaining notes are on the crystal's structure and ground state.", "Without spin–orbit coupling, a narrow gap in r²SCAN+rVV10 of a compound of Sb, Te, Hg or Tl can be too wide as well as too narrow."], "caution": "Some of these results are doubtful; see the notes after them.", "structure": {"cell": {"a": 8.562, "b": 6.374, "c": 11.609, "beta": 109.52}, "sites": [["Cs", "2e", 0.0352, 0.25, 0.1455], ["Cs", "2e", 0.3499, 0.25, 0.9416], ["Cs", "2e", 0.9632, 0.25, 0.5973], ["Al", "4f", 0.4886, 0.4992, 0.3476], ["Sb", "2e", 0.3171, 0.25, 0.4629], ["Sb", "2e", 0.6812, 0.25, 0.2682], ["Sb", "2e", 0.718, 0.25, 0.8219]], "relaxed_in": "r²SCAN+rVV10", "starting_structure": "a guess, made by putting other elements into another crystal's structure, and relaxing or resizing it with learned potentials"}, "values": {"host_band_gap_eV": 1.26, "stable_charges": [1, 0], "transition_levels": [{"charges": "+1/0", "above_valence_band_eV": 1.21, "below_conduction_band_eV": 0.05, "kind": "shallow donor"}]}, "ground_state": {"method": "r²SCAN+rVV10", "program": "our DFT code", "energy_above_hull_meV_per_atom": 0, "magnetic_order": "none"}, "notes_on_the_results": {"notes": ["Charges from +1 to −1 were calculated, in a supercell of 48 atoms whose images lie 10.7 Å apart. There, at one mean-value k-point, away from Γ, VASP relaxed twelve defect structures with PBEsol, and then, with r²SCAN+rVV10, the best at each charge that the defect held. A relaxation stops, often at its first step in the second functional, once it is predicted to gain under 4 meV more in the first or 8 meV in the second, and that gain is counted. One that runs out of steps may have up to 50 meV left. The size correction (after Kumagai and Oba) uses a static permittivity of 9.7 to 15.3 by axis. Of three sites it is on the one that is lowest at a charge of +1, by 0.15 and 1.09 eV in PBEsol. Its other charges were started only there, and on another site its levels may differ.", "VASP then ran HSE06 on three of the defect's structures and on the perfect cell, with the atoms held. Those are the states that were stable in r²SCAN or might become so, and the hybrid hasn't tested any other charge. The valence-band top is the perfect cell's highest level, moved by r²SCAN's step from its k-point to the true top, and the gap of 1.3 eV is HSE06's by our DFT code. These values leave out spin–orbit coupling, which narrows the ground state's gap by 0.02 eV.", "As the Fermi level rises through the gap, the defect's charge goes from +1 to 0. (+1/0) is shallow: no deeper state of its electron was found, and a hydrogen-like model with a calculated band mass of 0.53 free-electron masses binds it by roughly 0.049 eV. No negative state was found to be stable in the gap (though the crossing (+1/−1) lies only 0.30 eV inside the conduction band).", "Counting from the valence-band top, the study from r²SCAN+rVV10's energies, in the same gap, has (+1/0) shallow, about 0.049 eV from the conduction-band bottom by a hydrogen-like model.", "At a charge of +1, it has 2 Al at 1.77 Å, where Sb had 2 Al at 2.67 Å, and lies 1.3 Å off the site.", "In HSE06 some of the charge is in a band at a charge of 0, so that state is left out.", "These further numbers aren't settled. A state at a charge of 0 isn't counted, since some of the charge is in a band. If it is counted, then by HSE06's own states, at +1, 0 and −1, (+1/0) lies 0.09 eV inside the conduction band. The energy of so spread an electron depends on the cell. At its one k-point, the perfect crystal's lowest empty level lies 0.27 eV above the conduction-band bottom, and the electron gains up to 0.07 eV by exchange with itself."], "on_the_method": {"known_error": "Twenty donors' levels were 0.13 eV from measured ones on average, but the eight deeper than 0.1 eV were 0.3 off and the worst 1.2."}}, "run_times": {"this_property": ["Our DFT code, r²SCAN single point (16 atoms, 18 k-points): 5 s on 4 vCPUs (AMD EPYC).", "Our DFT code, r²SCAN single point (16 atoms, 72 k-points): 6 s on 16 vCPUs (AMD EPYC).", "Our DFT code, r²SCAN single point with band energies, 2 runs (16 atoms, 18 k-points): 6 s (bands at 27 k-points) and 8 s (bands at 56 k-points) on 16 vCPUs (AMD EPYC).", "Our DFT code, r²SCAN single point with band energies (16 atoms, 36 k-points, bands at 4 k-points): 10 s on 4 vCPUs (AMD EPYC).", "Our DFT code, HSE06 single point with band energies (16 atoms, 24 k-points, bands at 4 k-points): 1.8 min on 32 vCPUs (AMD EPYC).", "Our DFT code, r²SCAN DFPT Γ-point phonons, permittivity and Born charges with their ground state (16 atoms, 36 k-points, further k-points of its own for the field's response): 71 s on 16 vCPUs (AMD EPYC).", "pydefect, finite-size charge corrections, 13 runs: 1 to 2 s each on 4 vCPUs (AMD EPYC), summing to 25 s.", "Its runs, timed or not, include those on the perfect crystal, and the semilocal search for the defect's structures."]}}